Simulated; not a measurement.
{"formula": "MnNi14As", "space_group": "P4/mmm", "property": "electric field gradients and quadrupole couplings", "method": {"name": "r²SCAN", "program": "our DFT code", "known_error": "In our tests on 74 crystals, none a known magnet or with a U, 83 quadrupole couplings lay typically 10% from the measured ones, but small ones can be far off, and in four salts with nearly degenerate d orbitals Fe's Mössbauer splittings were mostly 1.6 to 3 times too large."}, "notes": ["The gradients are for atoms at rest. Vzz is the tensor's principal value of largest size. A coupling is the size of eQVzz/h, for the isotope's tabulated quadrupole moment Q (Stone, IAEA, INDC(NDS)-0833, 2021). A site's number counts its element's sites in the structure's order.", "The gradients are those of the magnetic state, whose order, uneven filling of the orbitals or slight distortion can give a site a gradient or an asymmetry that the structure's symmetry forbids. Where it makes a site's atoms differ, the largest is given. An NQR line leaves out the hyperfine field of that order, which would split it.", "The remaining notes are on the crystal's structure and ground state.", "r²SCAN can give a metal moments that are too large, or that the real one lacks, and can choose the wrong order."], "caution": "Some of these results are doubtful; see the notes after them.", "structure": {"cell": {"a": 4.974, "c": 7.026}, "sites": [["Mn", "1a", 0, 0, 0], ["Ni", "1b", 0, 0, 0.5], ["Ni", "1d", 0.5, 0.5, 0.5], ["Ni", "2e", 0, 0.5, 0.5], ["Ni", "2f", 0, 0.5, 0], ["Ni", "8r", 0.2504, 0.2504, 0.2557], ["As", "1c", 0.5, 0.5, 0]], "relaxed_in": "r²SCAN", "starting_structure": "a calculated one from the Alexandria database"}, "values": {"sites": {"Mn": {"Vzz_1e21_V_per_m2": -1.13, "asymmetry": 0.0, "isotope": "55Mn", "quadrupole_coupling_size_MHz": 9.03, "highest_NQR_line_MHz": 2.71}, "Ni1": {"Vzz_1e21_V_per_m2": 0.57, "asymmetry": 0.0, "isotope": "61Ni", "quadrupole_coupling_size_MHz": 2.25, "highest_NQR_line_MHz": 1.12}, "Ni2": {"Vzz_1e21_V_per_m2": -0.9, "asymmetry": 0.0, "isotope": "61Ni", "quadrupole_coupling_size_MHz": 3.52, "highest_NQR_line_MHz": 1.76}, "Ni3": {"Vzz_1e21_V_per_m2": 1.19, "asymmetry": 0.24, "isotope": "61Ni", "quadrupole_coupling_size_MHz": 4.67, "highest_NQR_line_MHz": 2.36}, "Ni4": {"Vzz_1e21_V_per_m2": -1.38, "asymmetry": 0.94, "isotope": "61Ni", "quadrupole_coupling_size_MHz": 5.42, "highest_NQR_line_MHz": 3.08}, "Ni5": {"Vzz_1e21_V_per_m2": -1.25, "asymmetry": 0.03, "isotope": "61Ni", "quadrupole_coupling_size_MHz": 4.91, "highest_NQR_line_MHz": 2.46}, "As": {"Vzz_1e21_V_per_m2": -0.45, "asymmetry": 0.0, "Vzz_axis": "along c", "isotope": "75As", "quadrupole_coupling_size_MHz": 3.37, "highest_NQR_line_MHz": 1.68}}}, "ground_state": {"method": "r²SCAN", "program": "our DFT code", "energy_above_hull_meV_per_atom": 41, "magnetic_order": "ferromagnetic"}, "notes_on_the_results": {"notes": ["At As, a coarser mesh of k-points changes the gradient by 12%.", "By Löwdin's projections, As's p orbital along the axis of Vzz holds 1.29 electrons, and the two across it 1.28 each on average. These counts move charge from anions to cations, so they compare only between sites with like neighbours, and to about 0.03 electron. In our tests an imbalance of under 0.2 electron followed the gradient poorly.", "The gradient at Ni1, Ni2, Ni3, Ni4 and Ni5 is less sure than the known error says. In our repeats of gradients over 0.3 × 10²¹ V/m² that passed our other checks, our DFT code's and VASP's sizes differed by over a quarter at 17 of 48 sites of Ni and 12 of 44 of Ir, against 4% of all others.", "At Mn, Ni1, Ni2, Ni3, Ni4 and Ni5, a coarser mesh of k-points may change the gradient by up to a quarter, or by 0.04 × 10²¹ V/m² where it is small.", "Where the asymmetry is near 1, Vzz's sign and axis say little."]}, "run_times": {"this_property": ["Our DFT code, r²SCAN single point with electric field gradients, 2 runs (16 atoms, spin-polarised): 33 s (490 k-points) and 2.1 min (1,134 k-points) on 16 vCPUs.", "Our DFT code, r²SCAN single point (16 atoms, 1,210 k-points, spin-polarised): 88 s on 16 vCPUs (AMD EPYC).", "Together these used 66 vCPU-minutes."]}}